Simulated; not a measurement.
{"formula": "Rb3Tl2InI6", "space_group": "C2/m", "property": "relaxed structure and formation energy", "method": {"name": "r²SCAN+rVV10", "program": "our DFT code"}, "notes": ["A learned potential took the relaxation's first steps, and DFT finished it. No distortion of lower symmetry was looked for, except any that an order of spins or orbitals brings, so the crystal may be unstable against one.", "The values with spin–orbit coupling rest on a further run, with no atom moved. All the others leave it out. In our tests on six compounds, our DFT code and VASP differed by 0.01 eV per atom on average in the coupling's effect on the formation energy.", "The hull is built from a list of measured and predicted phases of these elements, in the same method. Most of those were relaxed by a learned potential and then loosely by DFT, which in a few left the potential's cell as it was.", "Without spin–orbit coupling, which lowers free atoms of Tl, Pb, Bi and Po, the cohesive energy is too high.", "A label such as Rb1 counts that element's sites, in the structure's order.", "The formation energy is relative to bcc Rb, hcp Tl, fcc In and solid I₂.", "Our list of phases has no other structure of this formula, so none was compared.", "Without spin–orbit coupling, the gap in r²SCAN+rVV10 of a halide of Tl or Pb is typically about 10% too narrow.", "With spin–orbit coupling a gap in r²SCAN+rVV10 is usually too narrow, so it needn't be nearer the real one than the gap without."], "structure": {"cell": {"a": 21.99, "b": 5.034, "c": 10.093, "beta": 103.51}, "sites": [["Rb", "2a", 0, 0, 0], ["Rb", "4i", 0.3332, 0, 0.6666], ["Tl", "4i", 0.3335, 0, 0.1669], ["In", "2c", 0, 0, 0.5], ["I", "4i", 0.1636, 0, 0.5894], ["I", "4i", 0.1692, 0, 0.0771], ["I", "4i", 0.4976, 0, 0.2577]], "relaxed_in": "r²SCAN+rVV10", "before_relaxation": {"source": "a calculated one from the Alexandria database", "space_group": "C2/m", "cell": {"a": 22.451, "b": 5.158, "c": 10.289, "beta": 103.21}, "sites": [["Rb", "2a", 0, 0, 0], ["Rb", "4i", 0.3329, 0, 0.6675], ["Tl", "4i", 0.3339, 0, 0.1679], ["In", "2c", 0, 0, 0.5], ["I", "4i", 0.1632, 0, 0.5882], ["I", "4i", 0.1693, 0, 0.0758], ["I", "4i", 0.4979, 0, 0.2586]]}}, "values": {"formation_energy_eV_per_atom": -1.156, "energy_above_hull_meV_per_atom": 27, "cohesive_energy_eV_per_atom": 2.7, "band_gap_eV": 2.88, "gap_is_direct": true, "least_direct_gap_eV": 2.88, "density_g_per_cm3": 4.71, "volume_Å3_per_atom": 45.27, "magnetic_order": "none", "formation_energy_with_spin_orbit_eV_per_atom": -1.117, "band_gap_with_spin_orbit_eV": 2.65, "least_direct_gap_with_spin_orbit_eV": 2.65, "dimensions_of_bonding": 3, "is_polar": false, "nearest_neighbours_Å": {"In–I": 3.5, "Tl–I": 3.51, "Rb–I": 3.62}, "neighbours": {"Rb1 and Rb2": "6 I at 3.62 to 3.63 Å [RbI₆ octahedron]", "Tl": "6 I at 3.51 Å [TlI₆ octahedron]", "In": "6 I at 3.50 Å [InI₆ octahedron]", "I1": "1 In at 3.50 Å, 2 Tl at 3.51 Å and 3 Rb (2 at 3.62 and 1 at 3.63 Å)", "I2": "3 Tl at 3.51 Å and 3 Rb at 3.62 Å", "I3": "2 In at 3.50 Å, 1 Tl at 3.51 Å and 3 Rb (1 at 3.62 and 2 at 3.63 Å)"}, "lowest_mixture_of_other_formulas": [{"formula": "RbI", "space_group": "Fm-3m", "share_of_atoms": 0.5, "formation_energy_eV_per_atom": -1.71, "structure_is_from": "the Materials Project"}, {"formula": "TlI", "space_group": "Cmcm", "share_of_atoms": 0.333, "formation_energy_eV_per_atom": -0.724, "structure_is_from": "the Materials Project"}, {"formula": "InI", "space_group": "Cmcm", "share_of_atoms": 0.167, "formation_energy_eV_per_atom": -0.522, "structure_is_from": "the Materials Project"}], "energy_above_that_mixture_meV_per_atom": 27}, "notes_on_the_results": {"notes": ["Through its 6 I, Tl shares edges with 4 Tl and 2 In. Through its 6 I, In shares edges with 4 Tl and 2 In. That count leaves out Rb.", "No moments survive from a start with parallel spins.", "The band gap is direct, at the zone-boundary point k = (1, 0, −0.5). The valence bands are as high at a point near k = (0.74, 0.25, −0.09), to within 0.01 eV. Here k is in the reciprocal axes of the conventional cell."], "on_the_method": {"known_error": "On compounds with a large volume per atom in our tests, it missed measured formation enthalpies by 0.06 eV per atom and volumes by 1.7% on average. Its competing phases and elements may have used any of our builds. Put on one zero, their energies agreed within 0.13 meV per atom in nine of ten, but about one magnetic run in fifty ended in another state."}}, "run_times": {"relaxation_and_ground_state": ["The learned potential PET-MAD, first guess at the structure, which DFT may not use (12 atoms): 11 s on 4 vCPUs (AMD EPYC).", "Our DFT code, r²SCAN+rVV10 single point (12 atoms, 25 k-points, spin-polarised): 15 s on 16 vCPUs (Intel Xeon).", "Our DFT code, r²SCAN+rVV10 single point (12 atoms, 15 k-points): 17 s on 4 vCPUs (Intel Xeon).", "Our DFT code, r²SCAN+rVV10 relaxation, 2 runs (12 atoms): 21 s (25 k-points, 7 steps) and 25 s (80 k-points, 2 steps) on 16 vCPUs (Intel Xeon).", "Our DFT code, r²SCAN+rVV10 single point with band energies, 3 runs (12 atoms, 24 k-points): from 6 s (bands at 30 k-points) to 15 s (bands at 50 k-points) on 16 vCPUs, summing to 35 s.", "Our DFT code, r²SCAN+rVV10+SOC single point with band energies, 2 runs (12 atoms, 15 k-points): 21 s (bands at 11 k-points) and 29 s (with a search for the band edges over many further k-points) on 16 vCPUs (Intel Xeon).", "Together these used 41 vCPU-minutes."]}}